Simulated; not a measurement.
{"formula": "Sr3AuSn3", "space_group": "C2/m", "property": "Bader charges", "method": {"name": "r²SCAN, with Bader's analysis of the density", "program": "our DFT code", "known_error": "In our tests on over 100 crystals, our DFT code's and VASP's mean charges of an element differed by 0.01 e in the median, and by about 0.3 e at most, in perchlorates, where our DFT code's match a calculation with all the electrons."}, "notes": ["Sites are numbered by element in the order of the structure's list, and are given only where an element's atoms differ by 0.05 e or more.", "A Bader charge is not an oxidation state: in a salt it's usually smaller, and in an alloy it also counts how the atoms share the space.", "Our own script averages the atoms' charges, and gives any maximum of the density on a bond between two like atoms of a non-metal or metalloid to those atoms.", "Electrons between the atoms, as in an electride, count as an atom's unless the density has a maximum there.", "The values leave out spin–orbit coupling."], "structure": {"cell": {"a": 11.806, "b": 4.917, "c": 16.062, "beta": 110.65}, "sites": [["Sr", "4i", 0.0453, 0, 0.3858], ["Sr", "4i", 0.0975, 0, 0.9203], ["Sr", "4i", 0.2477, 0, 0.2343], ["Au", "4i", 0.2437, 0, 0.611], ["Sn", "4i", 0.3652, 0, 0.4614], ["Sn", "4i", 0.3867, 0, 0.9232], ["Sn", "4i", 0.4591, 0, 0.7655]], "relaxed_in": "r²SCAN", "starting_structure": "a calculated one from the Alexandria database"}, "values": {"mean_charges_e": {"Sr": 1.36, "Au": -1.18, "Sn": -0.97}, "charges_of_unlike_sites_e": {"Sn1": -0.37, "Sn2": -1.3, "Sn3": -1.23}, "mean_basin_volumes_Å3": {"Sr": 21.5, "Au": 32.4, "Sn": 40.4}}, "ground_state": {"method": "r²SCAN", "program": "our DFT code", "energy_above_hull_meV_per_atom": 12, "magnetic_order": "none"}, "run_times": {"this_property": ["Our DFT code, r²SCAN single point with Bader charges (14 atoms, 225 k-points): 24 s on 16 vCPUs (AMD EPYC)."]}}